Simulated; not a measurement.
{"formula": "MoNiRhPt", "space_group": "I-4m2", "property": "optical response and colour of a metal", "method": {"name": "r²SCAN", "program": "dft", "known_error": "In our tests on 21 metals, its reflectance near 633 nm missed the measured one by 4 percentage points in the median, but by 19 to 28 in copper, TiN and AuAl₂, and in an earlier test by 38 in VN."}, "notes": ["The spectrum is that of independent particles, without local fields or spin–orbit coupling. The free electrons' damping isn't calculated, but taken as 0.1 eV. The transitions between bands are smeared by 0.1 eV, and their lifetimes, which would smooth peaks and dips, are left out.", "A reflectance is a flat surface's at normal incidence, and the colour is that of its mirror reflection in daylight. They and ε are means over polarisations. The film is free-standing and has that mean ε, and the sunlight is AM1.5G. The sphere is far smaller than the wavelength, and a value for a range is a mean over photon energy.", "The lowest plasmon is taken as the first energy at which ε₁ rises through zero with an ε₂ under 2, or under 5 if that zero is sharp."], "values": {"unscreened_plasma_energy_of_free_electrons_eV": 5.12, "least_unscreened_plasma_energy_over_polarisations_eV": 5.0, "polarisation_of_plasmon_and_onset": "none, as they are those of the mean ε", "lowest_plasmon_eV": null, "interband_onset_eV": null, "reflectance_percent": {"450 nm": 74, "550 nm": 66, "633 nm": 63, "650 nm": 63}, "permittivity_at_633_nm": {"ε1": 13, "ε2": 44}, "interband_ε2": {"0.5 eV": 48, "0.75 eV": 53, "1 eV": 40, "1.25 eV": 45, "1.5 eV": 48, "2 eV": 45, "3 eV": 26, "5 eV": 7.7}, "colour_CIELAB": {"L*": 85, "a*": 0, "b*": -6, "C*": 6}, "sunlight_absorbed_by_an_opaque_piece_percent": 34, "daylight_through_a_10_nm_film_percent": 7, "width_of_hyperbolic_range_eV": 0.0, "absorption_of_a_small_sphere_in_water_um2_per_um3": {"400 to 700 nm": 5.6, "700 to 1350 nm": 2.7}, "mean_interband_ε2_from_800_to_2500_nm": 47}, "structure": {"cell": {"a": 3.805, "c": 7.557}, "sites": [["Mo", "2a", 0, 0, 0], ["Ni", "2b", 0, 0, 0.5], ["Rh", "2c", 0, 0.5, 0.25], ["Pt", "2d", 0, 0.5, 0.75]], "relaxed_in": "r²SCAN", "starting_structure": "a calculated one from the Alexandria database"}, "ground_state": {"method": "r²SCAN", "program": "dft", "energy_above_hull_meV_per_atom": 14, "magnetic_order": "none"}, "notes_on_the_results": {"notes": ["The free electrons' plasma energy is 5.12 eV (5.2 across c and 5.0 along c). The mean ε₁ first rises through zero at 0.84 eV, but with an ε₂ of 53 that is too damped to count as a plasmon. The mean ε has no plasmon up to 24 eV.", "Up to 8 eV, the mean ε₂ of the transitions between bands has local peaks of 55 at 0.7 eV and 57 at 2.4 eV. It is already over 1 at 0.3 eV, the lowest energy that is looked at, so no onset is given.", "At 633 nm, depending on the polarisation, it reflects 64% across c and 61% along c, a contrast of 3 points.", "The absorption of a small sphere of it in water has no strong, clear peak between 0.5 and 5 eV, but rises to 60 μm² per μm³ by 5 eV. The sphere's plasmon needs ε₁ near −3.5 and a small ε₂.", "From 0.75 eV to 0.88 eV, ε₁ is negative for one polarisation and positive for another, and that is the widest of several such stretches. But to count as hyperbolic it has to be larger in size than ε₂ in both, and no such range is 0.05 eV wide. Within that stretch it comes nearest at 0.80 eV, where ε is −2.8 + 64i across c and 2.6 + 41i along c."]}, "run_times": {"this_property": ["r²SCAN single point with independent-particle optics (4 atoms, 1,024 k-points, 73 bands, k·p interpolation between the k-points): 63 s on 4 vCPUs (Intel Xeon)."]}}